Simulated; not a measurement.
{"formula": "HfTi2Ru3", "space_group": "P4/mmm", "property": "Bader charges", "method": {"name": "r²SCAN, with Bader's analysis of the density", "program": "our DFT code", "known_error": "In our tests on over 100 crystals, our DFT code's and VASP's mean charges of an element differed by 0.01 e in the median, and by about 0.3 e at most, in perchlorates, where our DFT code's match a calculation with all the electrons."}, "notes": ["Sites are numbered by element in the order of the structure's list, and are given only where an element's atoms differ by 0.05 e or more.", "A Bader charge is not an oxidation state: in a salt it's usually smaller, and in an alloy it also counts how the atoms share the space.", "Our own script averages the atoms' charges, and gives any maximum of the density on a bond between two like atoms of a non-metal or metalloid to those atoms.", "Electrons between the atoms, as in an electride, count as an atom's unless the density has a maximum there.", "The values leave out spin–orbit coupling."], "structure": {"cell": {"a": 3.123, "c": 9.375}, "sites": [["Hf", "1a", 0, 0, 0], ["Ti", "2g", 0, 0, 0.3381], ["Ru", "1d", 0.5, 0.5, 0.5], ["Ru", "2h", 0.5, 0.5, 0.177]], "relaxed_in": "r²SCAN", "starting_structure": "a calculated one from the Alexandria database"}, "values": {"mean_charges_e": {"Hf": 1.54, "Ti": 1.46, "Ru": -1.48}, "charges_of_unlike_sites_e": {"Ru1": -1.44, "Ru2": -1.5}, "mean_basin_volumes_Å3": {"Hf": 12.4, "Ti": 9.3, "Ru": 20.1}}, "ground_state": {"method": "r²SCAN", "program": "our DFT code", "energy_above_hull_meV_per_atom": 27, "magnetic_order": "none"}, "run_times": {"this_property": ["Our DFT code, r²SCAN single point with Bader charges (6 atoms, 968 k-points): 10 s on 4 vCPUs (AMD EPYC)."]}}